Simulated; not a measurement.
{"formula": "TlMnPaO6", "space_group": "P312", "property": "effective masses", "method": {"name": "r²SCAN without spin–orbit coupling or phonons, as the bare bands' conductivity masses, averaged over each edge's carriers at 300 K", "program": "The DFT code and BoltzTraP2 26.3.1"}, "notes": ["A carrier's mass is the harmonic mean over directions.", "The distance to the next band is the least at one k-point, among the states within 0.1 eV of the edge.", "The masses are averaged over magnetic domains.", "The moments are held in their order, which a real crystal may have lost at 300 K. Another order, even of nearly the same energy, can halve or double a heavy mass.", "In reality an actinide's 5f bands are much changed by spin–orbit coupling and by correlation, which are left out, so the figures for any edge that is made of them are only a rough guide.", "The remaining notes are on the crystal's structure and ground state.", "Few compounds of Pa have been made, so a missing competing phase is likelier than usual.", "With spin–orbit coupling a gap in r²SCAN is usually too narrow, so it needn't be nearer the real one than the gap without.", "r²SCAN can choose the wrong magnetic order, or give one to a crystal that really has none."], "caution": "Some of these results are doubtful; see the notes after them.", "structure": {"cell": {"a": 5.275, "c": 4.743}, "sites": [["Tl", "1a", 0, 0, 0], ["Mn", "1c", "1/3", "2/3", 0], ["Pa", "1f", "2/3", "1/3", 0.5], ["O", "6l", 0.0284, 0.3799, 0.2336]], "relaxed_in": "r²SCAN", "starting_structure": "a calculated one from the Alexandria database"}, "values": {"electron_mass_mₑ": 5.8, "electron_masses_by_direction_mₑ": {"in the ab plane": 6.7, "along c": 4.7}, "electron_density_of_states_mass_mₑ": 8.0, "effective_density_of_conduction_states_at_300_K_per_cm3": 5.7e+20, "distance_to_the_next_conduction_band_of_its_spin_eV": 0.0, "hole_mass_mₑ": 4.4, "hole_masses_by_direction_mₑ": {"in the ab plane": 7.4, "along c": 2.5}, "hole_density_of_states_mass_mₑ": 9.8, "effective_density_of_valence_states_at_300_K_per_cm3": 7.7e+20, "distance_to_the_next_valence_band_of_its_spin_eV": 0.04}, "ground_state": {"method": "r²SCAN", "program": "dft", "energy_above_hull_meV_per_atom": 116, "magnetic_order": "antiferromagnetic"}, "notes_on_the_results": {"notes": ["The magnetic cell is twice as large as the crystal's primitive cell. That folds the bands, so the next band can be the same one, brought from another wavevector.", "The remaining notes are on the crystal's structure and ground state.", "Without a U, the gap in r²SCAN of a compound with moments on an open d shell can be several times too narrow."], "on_the_method": {"known_error": "We have no test on magnets or on bands as narrow as its electrons' and holes', whose masses depend strongly on the functional, and whose real carriers often hop as small polarons."}}, "run_times": {"this_property": ["r²SCAN single point with band energies, 6 runs (18 atoms, 192 k-points, spin-polarised): from 43 s (bands at 2 k-points) to 3.0 min (bands at 320 k-points) on 16 vCPUs (Intel Xeon), summing to 10 min.", "BoltzTraP2, band interpolation and Boltzmann transport (18 atoms, 22 bands, 606 irreducible k-points): 19 s on 4 vCPUs (AMD EPYC).", "Together these used 2.8 vCPU-hours."]}}